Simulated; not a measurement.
{"formula": "C15H8Co2MoO8", "space_group": "P-1", "property": "electric field gradients and quadrupole couplings", "method": {"name": "r²SCAN+rVV10", "program": "dft", "known_error": "In our tests on 74 crystals, 83 quadrupole couplings of various elements lay typically 10% from the measured ones, and within 25% four times in five, though small ones can be far off."}, "notes": ["The gradients are for atoms at rest. Vzz is the tensor's principal value of largest size. A coupling is the size of eQVzz/h, for the isotope's tabulated quadrupole moment Q (Stone, IAEA, INDC(NDS)-0833, 2021). A site's number counts its element's sites in the structure's order.", "Our tests had no ²H. Where water or a CH₃, NH₃ or NH₄ group turns, a measured coupling is an average, and can be far smaller.", "The remaining notes are on the crystal's structure and ground state.", "In a crystal of molecules, the gap in r²SCAN+rVV10 was typically 35 to 45% narrower than by G₀W₀ in our tests."], "caution": "Some of these results are doubtful; see the notes after them.", "values": {"sites": {"Co1": {"Vzz_1e21_V_per_m2": -7.8, "asymmetry": 0.38, "Vzz_axis": "towards a neighbouring C", "isotope": "59Co", "quadrupole_coupling_size_MHz": 79.2, "highest_NQR_line_MHz": 16.7}, "Co2": {"Vzz_1e21_V_per_m2": 8.22, "asymmetry": 0.41, "Vzz_axis": "towards a neighbouring C", "isotope": "59Co", "quadrupole_coupling_size_MHz": 83.5, "highest_NQR_line_MHz": 17.6}, "Mo": {"Vzz_1e21_V_per_m2": 4.25, "asymmetry": 0.92, "isotope": "95Mo", "quadrupole_coupling_size_MHz": 2.26, "highest_NQR_line_MHz": 0.606}, "H1": {"Vzz_1e21_V_per_m2": 2.94, "asymmetry": 0.04, "isotope": "2H", "quadrupole_coupling_size_MHz": 0.203, "highest_NQR_line_MHz": 0.155}, "H2": {"Vzz_1e21_V_per_m2": 2.77, "asymmetry": 0.03, "isotope": "2H", "quadrupole_coupling_size_MHz": 0.191, "highest_NQR_line_MHz": 0.145}, "H3": {"Vzz_1e21_V_per_m2": 2.81, "asymmetry": 0.03, "isotope": "2H", "quadrupole_coupling_size_MHz": 0.194, "highest_NQR_line_MHz": 0.147}, "H4": {"Vzz_1e21_V_per_m2": 2.94, "asymmetry": 0.03, "isotope": "2H", "quadrupole_coupling_size_MHz": 0.203, "highest_NQR_line_MHz": 0.154}, "H5": {"Vzz_1e21_V_per_m2": 2.96, "asymmetry": 0.05, "isotope": "2H", "quadrupole_coupling_size_MHz": 0.204, "highest_NQR_line_MHz": 0.156}, "H6": {"Vzz_1e21_V_per_m2": 2.93, "asymmetry": 0.04, "isotope": "2H", "quadrupole_coupling_size_MHz": 0.202, "highest_NQR_line_MHz": 0.154}, "H7": {"Vzz_1e21_V_per_m2": 2.99, "asymmetry": 0.03, "isotope": "2H", "quadrupole_coupling_size_MHz": 0.207, "highest_NQR_line_MHz": 0.157}, "H8": {"Vzz_1e21_V_per_m2": 2.75, "asymmetry": 0.04, "isotope": "2H", "quadrupole_coupling_size_MHz": 0.19, "highest_NQR_line_MHz": 0.144}, "C1": {"Vzz_1e21_V_per_m2": -6.64, "asymmetry": 0.02}, "C2": {"Vzz_1e21_V_per_m2": -6.82, "asymmetry": 0.07}, "C3": {"Vzz_1e21_V_per_m2": -6.76, "asymmetry": 0.04}, "C4": {"Vzz_1e21_V_per_m2": -6.88, "asymmetry": 0.03}, "C5": {"Vzz_1e21_V_per_m2": -6.66, "asymmetry": 0.05}, "C6": {"Vzz_1e21_V_per_m2": -3.11, "asymmetry": 0.08}, "C7": {"Vzz_1e21_V_per_m2": 2.77, "asymmetry": 0.33}, "C8": {"Vzz_1e21_V_per_m2": 0.9, "asymmetry": 0.56}, "C9": {"Vzz_1e21_V_per_m2": -6.4, "asymmetry": 0.02}, "C10": {"Vzz_1e21_V_per_m2": 2.71, "asymmetry": 0.31}, "C11": {"Vzz_1e21_V_per_m2": 3.05, "asymmetry": 0.16}, "C12": {"Vzz_1e21_V_per_m2": -6.52, "asymmetry": 0.22}, "C13": {"Vzz_1e21_V_per_m2": -6.32, "asymmetry": 0.14}, "C14": {"Vzz_1e21_V_per_m2": 2.84, "asymmetry": 0.29}, "C15": {"Vzz_1e21_V_per_m2": 2.62, "asymmetry": 0.38}, "O1": {"Vzz_1e21_V_per_m2": -1.24, "asymmetry": 0.78, "isotope": "17O", "quadrupole_coupling_size_MHz": 0.769, "highest_NQR_line_MHz": 0.211}, "O2": {"Vzz_1e21_V_per_m2": -1.15, "asymmetry": 0.77, "isotope": "17O", "quadrupole_coupling_size_MHz": 0.713, "highest_NQR_line_MHz": 0.196}, "O3": {"Vzz_1e21_V_per_m2": -1.78, "asymmetry": 0.4, "isotope": "17O", "quadrupole_coupling_size_MHz": 1.1, "highest_NQR_line_MHz": 0.322}, "O4": {"Vzz_1e21_V_per_m2": 1.36, "asymmetry": 0.94, "isotope": "17O", "quadrupole_coupling_size_MHz": 0.842, "highest_NQR_line_MHz": 0.225}, "O5": {"Vzz_1e21_V_per_m2": -1.34, "asymmetry": 0.08, "isotope": "17O", "quadrupole_coupling_size_MHz": 0.831, "highest_NQR_line_MHz": 0.249}, "O6": {"Vzz_1e21_V_per_m2": 1.37, "asymmetry": 0.24, "isotope": "17O", "quadrupole_coupling_size_MHz": 0.847, "highest_NQR_line_MHz": 0.251}, "O7": {"Vzz_1e21_V_per_m2": 2.96, "asymmetry": 0.36, "isotope": "17O", "quadrupole_coupling_size_MHz": 1.83, "highest_NQR_line_MHz": 0.536}, "O8": {"Vzz_1e21_V_per_m2": 1.2, "asymmetry": 0.11, "isotope": "17O", "quadrupole_coupling_size_MHz": 0.743, "highest_NQR_line_MHz": 0.222}}}, "structure": {"cell": {"a": 7.744, "b": 8.133, "c": 13.747, "alpha": 101.73, "beta": 95.54, "gamma": 107.35}, "sites": [["Co", "2i", 0.0373, 0.0494, 0.2171], ["Co", "2i", 0.1787, 0.3221, 0.3514], ["Mo", "2i", 0.3766, 0.2658, 0.2094], ["H", "2i", 0.1328, 0.397, 0.0669], ["H", "2i", 0.2056, 0.9484, 0.4129], ["H", "2i", 0.3511, 0.9013, 0.3275], ["H", "2i", 0.315, 0.3872, 0.7604], ["H", "2i", 0.3347, 0.2069, 0.9807], ["H", "2i", 0.3214, 0.6547, 0.9144], ["H", "2i", 0.3497, 0.6463, 0.2252], ["H", "2i", 0.4369, 0.0855, 0.4321], ["C", "2i", 0.0431, 0.8408, 0.1573], ["C", "2i", 0.0372, 0.4229, 0.2944], ["C", "2i", 0.0683, 0.8852, 0.881], ["C", "2i", 0.105, 0.2761, 0.4633], ["C", "2i", 0.1356, 0.0103, 0.7109], ["C", "2i", 0.2601, 0.1207, 0.3128], ["C", "2i", 0.2745, 0.4147, 0.0928], ["C", "2i", 0.3163, 0.0089, 0.3746], ["C", "2i", 0.3677, 0.5113, 0.3993], ["C", "2i", 0.3808, 0.3147, 0.0475], ["C", "2i", 0.3898, 0.5479, 0.1761], ["C", "2i", 0.4267, 0.0445, 0.1538], ["C", "2i", 0.421, 0.6995, 0.683], ["C", "2i", 0.4327, 0.4691, 0.8166], ["C", "2i", 0.4365, 0.6123, 0.8969], ["O", "2i", 0.0509, 0.5106, 0.745], ["O", "2i", 0.0442, 0.7028, 0.1175], ["O", "2i", 0.0635, 0.2541, 0.5386], ["O", "2i", 0.1493, 0.854, 0.9457], ["O", "2i", 0.2529, 0.0509, 0.6665], ["O", "2i", 0.3042, 0.6802, 0.619], ["O", "2i", 0.4653, 0.9204, 0.1224], ["O", "2i", 0.4877, 0.6417, 0.4309]], "relaxed_in": "r²SCAN+rVV10", "starting_structure": "a measured one from the Crystallography Open Database"}, "ground_state": {"method": "r²SCAN+rVV10", "program": "dft", "energy_above_hull_meV_per_atom": 350, "magnetic_order": "none"}, "notes_on_the_results": {"notes": ["By Löwdin's projections, Co1's d orbitals hold 7.75 electrons, and dxy + dx²−y² − (dxz + dyz)/2 − dz² is −0.08, with z along the axis of Vzz; Co2's d orbitals hold 7.75 electrons, and dxy + dx²−y² − (dxz + dyz)/2 − dz² is +0.17, with z along the axis of Vzz. These counts move charge from anions to cations, so they compare only between sites with like neighbours, and to about 0.03 electron. A positive imbalance makes Vzz more positive, but uneven p orbitals, which aren't counted, often outweigh it.", "Where the asymmetry is near 1, Vzz's sign and axis say little.", "The remaining notes are on the crystal's structure and ground state.", "Its volume ends 6% smaller than in the measured structure from which it began. The calculation leaves out thermal and zero-point expansion."]}, "run_times": {"this_property": ["r²SCAN+rVV10 single point with electric field gradients (68 atoms, 64 k-points): 1.7 min on 16 vCPUs (Intel Xeon).", "r²SCAN+rVV10 single point (68 atoms, 64 k-points): 3.0 min on 16 vCPUs (Intel Xeon).", "Together these used 74 vCPU-minutes."]}}